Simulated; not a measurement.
{"property": "formation energy and charge levels of a defect in a 2D semiconductor or insulator", "host": "monolayer HfS₂ (1T)", "formula": "HfS2", "defect": "an adatom of Au", "symbol": "Au_ad", "series": ["Adatoms on monolayer HfS₂, with what is put in changing", "Monolayers with Au as an adatom, with the host changing"], "method": "Plane-wave PAW DFT in our DFT code, on a free-standing monolayer that repeats only in its plane, with no symmetry and no vibrations. r²SCAN+rVV10 made 96 rough relaxations in a cell of 36 sites at one k-point, from different sites, remade bonds, random moves and net spins, and from the lowest neutral shapes among 120 relaxations in the learned potential PET-MAD and in another. r²SCAN+rVV10 relaxed the lowest few at each charge in the main cell of 108 sites at Γ, and HSE06, which has no dispersion here, relaxed the lowest few of those, and each charge's shape at the next. r²SCAN+rVV10 also tried HSE06's lowest. rev-vdW-DF2 relaxed only r²SCAN+rVV10's lowest, or failing that HSE06's. Each of these three functionals has its own lattice, which is held. Forces were brought under 0.025 eV/Å. The charges from −2 to +2 were tried. The screened hybrid is a single point on HSE06's structure. It is r²SCAN with a share of exact exchange that follows the sheet's calculated screening, from 10% at short range to 100% at long range. Spin–orbit coupling is only in the values that name it, which are single points with any moment along the normal. Each listed charge's lowest state in the main cell was tested by our DFT code's search for lower electronic states. A charged cell is corrected to a lone defect by our own form of the dielectric-slab correction (after Komsa and others, Phys. Rev. X 4, 031044), with r²SCAN+rVV10's static polarisabilities and the far atoms' potentials.", "lab_check_and_known_error": "This kind missed its lab check for levels, sites and ionisation energies, and passed it for the type of doping. The levels were measured by tunnelling in Mo and W dichalcogenides on substrates, while these sheets are free, and are themselves uncertain by 0.1 to 0.35 eV. With spin–orbit shifts added, HSE06's one-electron levels missed 21 measured depths by 0.30 eV on average (14% of the gap, against a mark of 10%), mostly by being shallower, and ordered 87% of clearly different pairs rightly. Its charge transition levels missed 12 by 0.29 eV (15%), the screened hybrid's by 0.27 (14%), and both ordered only 55% rightly. HSE06 had the measured type of doping in 24 of 26 cases, and the site, shape or spin in 10 of 14, some of them measured on thicker crystals, and two hosts' ionisation energies missed by 3% on average. Before doubtful measurements were set aside those were 25 of 29, 10 of 15 and, for three hosts, 6%. No formation energy was checked against a measurement. In r²SCAN+rVV10, and mostly in Mo and W dichalcogenides, a cell about twice as large moved formation energies and levels by 0.02 eV on average (under 1% of the mean energy or gap), though a shallow carrier's can move by 0.2. In that functional VASP repeated 49 formation energies to 0.02 eV on average (0.7% of their mean size), and 99 levels to under 0.01 eV (0.3% of the gap). In 59 cases from across this kind, a search with three times the starts found an HSE06 state that was over 0.1 eV lower (4% of a typical gap) at 10 of 195 charges, by up to 0.85 eV, though at none in a Mo or W dichalcogenide.", "definitions": "A defect counts as named while its guests stay near their sites and no other atom leaves its own by most of a bond. Other defects of the same atoms, such as swaps, weren't searched in full. Charge transition levels are thermodynamic, between the lowest shapes and spins found at each charge, and include the weakly screened energy of charging a sheet in vacuum. Of the band gaps, only the screened hybrid's and G₀W₀'s have that energy too, so a level just beyond another method's edge (a negative depth) can be inside a free sheet's gap. The screened hybrid's depths can be a few tenths of an eV too large, as its gap is mostly wider than G₀W₀'s and lacks spin–orbit coupling. A substrate or a dielectric would narrow the gap, and make donors and acceptors shallower. A carrier spreads over the cell if its mean weight on the outer half of the atoms is over 60% of that on all. A charge that is only such a carrier isn't counted, and a method that doesn't hold a charge has no value for its levels. A defect that is positive at mid-gap acts as a donor, and one that is negative as an acceptor, while a neutral one may still be a deep trap. There two charges are given where a level lies within 0.1 eV, and a neutral defect's spread carrier counts as given up. The screening length is 2π times the in-plane polarisability. One-electron levels are Kohn–Sham eigenvalues above that method's valence band, aligned by the far atoms with no charge correction. They're among the ten bands on either side of the last filled one, less those that spread over the cell. Without spin or spin–orbit coupling each holds two electrons. HSE06's solid reservoirs have r²SCAN+rVV10's cells, which are scaled to its own minimum unless they hold layers, chains or molecules. In a limit that is rich in one of the host's elements, the monolayer sets the other's, and no further compound is considered. A method in which the monolayer is unstable against its elements has no such limits. Heights count from the bent sheet, and nearest atoms are in Å from the defect's middle, with z along the normal. Moments are Hirshfeld's. A small v is a vacancy.", "notes": ["At the charge +2, r²SCAN+rVV10 didn't hold a further hole at the defect.", "At the charge -2, r²SCAN+rVV10 didn't hold a further electron at the defect."], "host_values": {"lattice_constants_Å": {"HSE06": [3.649], "r²SCAN+rVV10": [3.633], "rev-vdW-DF2": [3.629]}, "bonds_in_HSE06_Å": {"Hf–S": [2.55]}, "band_gap_eV": {"HSE06": 2.18, "screened hybrid": 3.05, "r²SCAN+rVV10": 1.63, "rev-vdW-DF2": 1.22, "r²SCAN+rVV10 with spin–orbit coupling": 1.56, "G₀W₀ from r²SCAN, on HSE06's structure": 3.04}, "valence_band_from_the_vacuum_eV": {"HSE06": -7.06, "screened hybrid": -7.5, "r²SCAN+rVV10": -6.71, "rev-vdW-DF2": -6.52, "r²SCAN+rVV10 with spin–orbit coupling": -6.64}, "static_screening_length_in_r²SCAN+rVV10_Å": 101.8, "carriers_trapped_by_the_perfect_sheet": {"about": "In the same cells and methods, the sheet with no defect was searched for a pair of holes or of electrons that traps itself, from joined atoms and broken bonds, and in HSE06 for a single carrier, from a few distortions. A positive depth means that they are lower trapped than in the band, and a negative one that the state is metastable. No barrier to trapping was calculated, and none of this was checked against a measurement.", "states": [{"carriers": "two holes", "structure_in_HSE06": "Of the host's atoms, these have drawn together: S–S from 3.65 to 2.09 Å. Of the host's atoms, these have drawn apart: Hf–S from 2.55 to 3.66 Å (×2). The sheet bends by 0.2 Å across the cell.", "transition": "(+2/0)", "above_the_valence_band_eV": {"HSE06": -0.27, "screened hybrid": 0.06, "r²SCAN+rVV10": -0.7}}]}, "formation_energy_eV_per_formula_unit": {"HSE06": -5.32, "r²SCAN+rVV10": -5.21, "rev-vdW-DF2": -4.72}}, "formation_energy_when_neutral_eV": {"caution": "Some of these results are doubtful; see the notes after them.", "from fcc Au": {"HSE06": 2.35, "r²SCAN+rVV10": 2.48, "rev-vdW-DF2": 2.1}, "notes_on_the_results": {"caution": ["A carrier spreads over the cell, so this value depends on the cell's size. In r²SCAN+rVV10 it moves by +0.11 eV from Γ to the zone's boundary."]}}, "energy_released_as_the_free_neutral_atom_joins_the_sheet_eV": {"HSE06": 0.57, "r²SCAN+rVV10": 1.34, "rev-vdW-DF2": 1.27}, "charge_with_the_Fermi_level_at_mid_gap": {"HSE06": "+1", "screened hybrid": "+1", "r²SCAN+rVV10": "+1", "rev-vdW-DF2": "+1"}, "charges_stable_within_the_gap": {"HSE06": [1, 0, -1], "screened hybrid": [1, 0, -1]}, "charge_transition_levels": [{"transition": "(+1/0)", "caution": "Some of these results are doubtful; see the notes after them.", "from_the_vacuum_eV": {"HSE06": -5.17, "screened hybrid": -5.14, "r²SCAN+rVV10": -5.33, "rev-vdW-DF2": -5.54, "r²SCAN+rVV10 with spin–orbit coupling": -5.33}, "above_the_valence_band_eV": {"HSE06": 1.89, "screened hybrid": 2.35, "r²SCAN+rVV10": 1.38, "rev-vdW-DF2": 0.98, "r²SCAN+rVV10 with spin–orbit coupling": 1.31}, "below_the_conduction_band_eV": {"HSE06": 0.29, "screened hybrid": 0.7, "r²SCAN+rVV10": 0.25, "rev-vdW-DF2": 0.24, "r²SCAN+rVV10 with spin–orbit coupling": 0.25}, "notes_on_the_results": {"caution": ["A carrier spreads over the cell, so this is a shallow, band-like level whose depth is mostly set by the cell's size, above all in the screened hybrid. In r²SCAN+rVV10 it moves by +0.08 eV from Γ to the zone's boundary."]}}, {"transition": "(0/-1)", "caution": "Some of these results are doubtful; see the notes after them.", "from_the_vacuum_eV": {"HSE06": -5.05, "screened hybrid": -5.11, "r²SCAN+rVV10": -4.98, "rev-vdW-DF2": -5.18, "r²SCAN+rVV10 with spin–orbit coupling": -4.91}, "above_the_valence_band_eV": {"HSE06": 2.01, "screened hybrid": 2.38, "r²SCAN+rVV10": 1.73, "rev-vdW-DF2": 1.34, "r²SCAN+rVV10 with spin–orbit coupling": 1.73}, "below_the_conduction_band_eV": {"HSE06": 0.17, "screened hybrid": 0.67, "r²SCAN+rVV10": -0.1, "rev-vdW-DF2": -0.12, "r²SCAN+rVV10 with spin–orbit coupling": -0.17}, "notes_on_the_results": {"caution": ["A carrier spreads over the cell at one of the two charges, so this value depends on the cell's size. In r²SCAN+rVV10 it moves by -0.04 eV from Γ to the zone's boundary."]}}], "agreement_of_the_methods": "HSE06, r²SCAN+rVV10 and rev-vdW-DF2 agree on the sign of the formation energy from the elements, and span 0.38 eV, or 15% of the largest. HSE06, screened hybrid, r²SCAN+rVV10 and rev-vdW-DF2 agree on its charge at mid-gap. From the vacuum, the 4 functionals' (+1/0) levels span 0.40 eV, or 18% of HSE06's gap. From the vacuum, the 4 functionals' (0/-1) levels span 0.20 eV, or 9% of HSE06's gap.", "states": [{"charge": 1, "method": "HSE06", "net_spin_μB": 0, "structure": "One Au lies 0.76 Å beyond the sheet's outer plane of atoms, bridging two atoms, with 2 S at 2.27 and 2.34 Å and 3 Hf at 2.78, 3.31 and 3.71 Å. Of the host's atoms, these have drawn apart: Hf–S from 2.55 to 3.82 Å. The sheet bends by 0.2 Å across the cell.", "Bader_charges_e": ["Au +0.10"], "one_electron_levels_in_the_gap_eV": {"HSE06": [], "r²SCAN+rVV10 with spin–orbit coupling": []}, "charge_correction_eV": 0.52, "nearest_atoms": ["Au 0.00 0.00 2.30", "S -0.86 2.09 2.13", "S 1.09 -1.92 1.52", "Hf -0.80 -0.95 -0.19", "S -2.54 -1.84 1.41", "Hf 1.03 2.53 0.43", "S 2.96 1.38 1.64", "S 1.02 0.47 -1.15", "Hf 2.92 -0.68 0.11"], "next_states_found": [{"higher_by_eV": {"HSE06": 0.06}, "net_spin_μB": 0, "structure": "One Au lies 0.88 Å beyond the sheet's outer plane of atoms, in line with a site of S on the sheet's far side along the normal, with 3 S at 2.42 Å and 3 Hf at 3.12 Å."}, {"higher_by_eV": {"HSE06": 0.07}, "net_spin_μB": 0, "structure": "One Au lies 1.23 Å beyond the sheet's outer plane of atoms, bridging two atoms, with 2 S at 2.33 Å and 1 Hf at 2.86 Å."}]}, {"charge": 0, "method": "HSE06", "net_spin_μB": 1, "structure": "One Au lies 0.77 Å beyond the sheet's outer plane of atoms, bridging two atoms, with 2 S at 2.27 and 2.34 Å and 3 Hf at 2.77, 3.33 and 3.70 Å. Of the host's atoms, these have drawn apart: Hf–S from 2.55 to 3.80 Å. The sheet bends by 0.2 Å across the cell.", "Bader_charges_e": ["Au +0.08"], "electrons_spread_over_the_cell": 1, "one_electron_levels_in_the_gap_eV": {"HSE06": [], "r²SCAN+rVV10 with spin–orbit coupling": []}, "nearest_atoms": ["Au 0.00 0.00 2.30", "S -0.86 2.09 2.12", "S 1.10 -1.92 1.54", "Hf -0.80 -0.94 -0.17", "S -2.55 -1.83 1.42", "Hf 1.03 2.53 0.41", "S 2.95 1.39 1.64", "S 1.02 0.46 -1.16", "Hf 2.91 -0.67 0.12"], "next_states_found": [{"higher_by_eV": {"HSE06": 0.01}, "net_spin_μB": 1, "structure": "One Au lies 1.56 Å beyond the sheet's outer plane of atoms, in line with a site of Hf along the normal, with 2 S at 2.63 Å and 1 Hf at 2.81 Å."}, {"higher_by_eV": {"HSE06": 0.06}, "net_spin_μB": 1, "structure": "One Au lies 0.78 Å beyond the sheet's outer plane of atoms, in line with a site of S on the sheet's far side along the normal, with 3 S at 2.41 Å and 3 Hf at 3.04 Å. The sheet bends by 0.1 Å across the cell."}]}, {"charge": -1, "method": "HSE06", "net_spin_μB": 0, "structure": "One Au lies 1.80 Å beyond the sheet's outer plane of atoms, in line with a site of Hf along the normal, with 1 Hf at 2.69 Å. The sheet bends by 0.3 Å across the cell.", "Bader_charges_e": ["Au -0.33"], "one_electron_levels_in_the_gap_eV": {"HSE06": ["1.38: filled, 46% on Au, 31% on S, 23% on Hf"], "r²SCAN+rVV10 with spin–orbit coupling": ["1.05 (×2): filled"]}, "charge_correction_eV": 0.47, "nearest_atoms": ["Au 0.00 0.00 3.49", "Hf 0.00 0.00 0.79", "S -2.07 -1.19 1.73", "S 2.07 -1.19 1.73", "S 0.00 2.40 1.74"], "next_states_found": [{"higher_by_eV": {"HSE06": 0.28}, "net_spin_μB": 0, "structure": "One Au lies 0.56 Å beyond the sheet's outer plane of atoms, in line with a site of S on the sheet's far side along the normal, with 3 S at 2.49 Å and 3 Hf at 2.82 Å. The sheet bends by 0.3 Å across the cell."}]}], "lowest_neutral_shapes_of_the_search": [{"method": "r²SCAN+rVV10, roughly, in the small cell", "above_the_lowest_eV": 0.0, "net_spin_μB": 1, "structure": "One Au lies 1.49 Å beyond the sheet's outer plane of atoms, in line with a site of Hf along the normal, with 2 S at 2.58 Å and 1 Hf at 2.78 Å."}, {"method": "r²SCAN+rVV10, roughly, in the small cell", "above_the_lowest_eV": 0.0, "net_spin_μB": 1, "structure": "One Au lies 1.48 Å beyond the sheet's outer plane of atoms, in line with a site of Hf along the normal, with 3 S at 2.67 (×2) and 2.68 Å and 1 Hf at 2.77 Å."}, {"method": "r²SCAN+rVV10, roughly, in the small cell", "above_the_lowest_eV": 0.06, "net_spin_μB": 1, "structure": "One Au lies 0.59 Å beyond the sheet's outer plane of atoms, in line with a site of S on the sheet's far side along the normal, with 3 S at 2.40 Å and 3 Hf at 2.91 (×2) and 2.95 Å."}, {"method": "r²SCAN+rVV10, roughly, in the small cell", "above_the_lowest_eV": 0.1, "net_spin_μB": 1, "structure": "One Au lies 0.69 Å beyond the sheet's outer plane of atoms, bridging two atoms, with 2 S at 2.25 and 2.33 Å and 3 Hf at 2.73, 3.28 and 3.62 Å. Of the host's atoms, these have drawn apart: Hf–S from 2.54 to 3.82 Å."}], "run_times": ["r²SCAN+rVV10 single point in our DFT code (36 atoms): 14 s on 4 vCPUs (AMD EPYC).", "r²SCAN+rVV10 rough relaxations of the search, up to eight in turn, in our DFT code, 17 runs (37 atoms): 61 to 2,681 s each on 4 vCPUs (AMD EPYC, Intel Xeon).", "relaxations with a learned potential, and not DFT (37 atoms): 7 s on one shared H100.", "relaxations with the learned potential PET-MAD, and not DFT (37 atoms): 71 s on 16 vCPUs (Intel Xeon).", "r²SCAN+rVV10 single point in our DFT code, 5 runs (108 to 109 atoms): 43 to 226 s each on 16 vCPUs (AMD EPYC, Intel Xeon).", "r²SCAN+rVV10 relaxation in our DFT code, 16 runs (109 atoms): 109 to 612 s each on 16 vCPUs (AMD EPYC, Intel Xeon).", "HSE06 single point in our DFT code (108 atoms): 17 s on one H200.", "HSE06 relaxation in our DFT code, 6 runs (109 atoms): 179 to 1,104 s each on 16 vCPUs (AMD EPYC).", "HSE06 relaxation in our DFT code, 4 runs (109 atoms): 16 to 21 s each on one H200.", "HSE06 search for a lower electronic state in our DFT code, 2 runs (109 atoms): 36 to 42 s each on one H200.", "HSE06 search for a lower electronic state in our DFT code, 2 runs (109 atoms): 1,583 to 1,658 s each on 16 vCPUs (AMD EPYC, Intel Xeon).", "r²SCAN+rVV10 search for a lower electronic state in our DFT code, 6 runs (109 atoms): 226 to 1,089 s each on 16 vCPUs (AMD EPYC, AMD EPYC 9R45, Intel Xeon).", "screened hybrid single point in our DFT code (108 atoms): 38 s on one H200.", "screened hybrid single point with a search for a lower electronic state in our DFT code, 3 runs (109 atoms): 41 to 131 s each on one H200.", "rev-vdW-DF2 single point in our DFT code (108 atoms): 30 s on 16 vCPUs (AMD EPYC).", "rev-vdW-DF2 relaxation with a search for a lower electronic state in our DFT code, 3 runs (109 atoms): 91 to 290 s each on 16 vCPUs (AMD EPYC).", "r²SCAN+rVV10 spin–orbit single point in our DFT code (108 atoms): 22 s on one H100.", "r²SCAN+rVV10 spin–orbit single point with a search for a lower electronic state in our DFT code (109 atoms): 25 s on one H100.", "r²SCAN+rVV10 spin–orbit single point with a search for a lower electronic state in our DFT code, 2 runs (109 atoms): 27 to 33 s each on one H200.", "HSE06 search for a lower electronic state in our DFT code (109 atoms): 50 s on one H100."]}